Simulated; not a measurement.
{"formula": "Y2RhSi3", "space_group": "P6_3/mmc", "property": "Bader charges", "method": {"name": "r²SCAN, with Bader's analysis of the density", "program": "our DFT code", "known_error": "In our tests on over 100 crystals, our DFT code's and VASP's mean charges of an element differed by 0.01 e in the median, and by about 0.3 e at most, in perchlorates, where our DFT code's match a calculation with all the electrons."}, "notes": ["Sites are numbered by element in the order of the structure's list, and are given only where an element's atoms differ by 0.05 e or more.", "A Bader charge is not an oxidation state: in a salt it's usually smaller, and in an alloy it also counts how the atoms share the space.", "Our own script averages the atoms' charges, and gives any maximum of the density on a bond between two like atoms of a non-metal or metalloid to those atoms.", "Electrons between the atoms, as in an electride, count as an atom's unless the density has a maximum there."], "structure": {"cell": {"a": 8.139, "c": 7.965}, "sites": [["Y", "2b", 0, 0, 0.25], ["Y", "6h", 0.4927, 0.9854, 0.25], ["Rh", "4f", "1/3", "2/3", 0.5282], ["Si", "12k", 0.1672, 0.3344, 0.5001]], "relaxed_in": "r²SCAN", "starting_structure": "a calculated one from the Materials Project"}, "values": {"mean_charges_e": {"Y": 1.73, "Rh": -1.52, "Si": -0.64}, "charges_of_unlike_sites_e": {"Y1": 1.64, "Y2": 1.75}, "mean_basin_volumes_Å3": {"Y": 15.1, "Rh": 23.6, "Si": 20.1}}, "ground_state": {"method": "r²SCAN", "program": "our DFT code", "energy_above_hull_meV_per_atom": 0, "magnetic_order": "none"}, "run_times": {"this_property": ["Our DFT code, r²SCAN single point with Bader charges (24 atoms, 252 k-points): 17 s on 16 vCPUs (AMD EPYC)."]}}